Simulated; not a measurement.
{"formula": "Sr2Ru3O8", "space_group": "C2/m", "property": "magnetic ground state among collinear orders", "method": {"name": "r²SCAN", "program": "dft", "known_error": "On insulators without a U in our tests, it told rightly whether a magnet has a net moment or is an antiferromagnet in 124 of 135, missed measured ordered moments by 0.4 μB on average, and gave an order to 9 of 22 that really have none."}, "notes": ["The moments are spins alone, and a site's is that within a sphere whose radius is about 0.4 of its atom's shortest bond. That holds only a third to three quarters of a 4d or 5d ion's spin.", "A label such as Ru1 counts that element's sites, in the structure's order."], "caution": "Some of these results are doubtful; see the notes after them.", "values": {"magnetic_order": "antiferromagnetic", "kind_of_order_is_decided_in_this_method": true, "net_moment_μB_per_formula_unit": 0.0, "site_moments_μB": {"Ru1": [1.05, -1.05], "Ru2": [1.04, -1.04], "O1": [0.04, -0.04], "O3": [0.05, -0.05]}, "list_of_orders": [{"order": "the ground state's order (spins opposed in all of the Ru1–Ru2 pairs at 3.05 Å, all of the Ru2–Ru2 pairs at 3.09 Å and none at 3.27 Å)", "energy_meV_per_magnetic_atom": -48}, {"order": "spins opposed in half of the Ru1–Ru2 pairs at 3.05 Å, all of the Ru2–Ru2 pairs at 3.09 Å and none at 3.27 Å", "energy_meV_per_magnetic_atom": -48}, {"order": "spins opposed in half of the Ru1–Ru2 pairs at 3.05 Å, all of the Ru2–Ru2 pairs at 3.09 Å and all at 3.27 Å", "energy_meV_per_magnetic_atom": -47}, {"order": "parallel spins", "energy_meV_per_magnetic_atom": 0}]}, "structure": {"cell": {"a": 11.507, "b": 6.346, "c": 5.272, "beta": 110.88}, "sites": [["Sr", "4i", 0.2804, 0, 0.8296], ["Ru", "2a", 0, 0, 0], ["Ru", "4h", 0, 0.2569, 0.5], ["O", "4i", 0.0929, 0, 0.4059], ["O", "4i", 0.3993, 0, 0.5289], ["O", "8j", 0.0982, 0.2154, 0.8869]], "relaxed_in": "r²SCAN", "starting_structure": "a calculated one, made by putting other elements into a structure from the Materials Project or the Crystallography Open Database and relaxing it with the learned potential PET-OMat"}, "ground_state": {"method": "r²SCAN", "program": "dft", "energy_above_hull_meV_per_atom": 39}, "notes_on_the_results": {"notes": ["By their coarse meshes of k-points, the list's energies can be several meV off.", "Spins are opposed in all of the Ru2–Ru2 pairs at 3.08 Å and in all of the Ru1–Ru2 pairs at 3.10 Å. The spins form alternating (110) layers, 1.4 to 2.7 Å apart.", "This is the lowest state found from 15 collinear starts. The list's distances and energies, per Ru, are from rougher runs with fewer k-points, on the structure relaxed from parallel spins. With the two compared states relaxed and with the full k-points, this state lies 75 meV per Ru below parallel spins. The list leaves out further states, from −45 up. In the list, the state at 0 is a metal.", "Without a U, the gap in r²SCAN of a compound with moments on an open d shell can be several times too narrow.", "The ground state leaves out spin–orbit coupling, which is strong on Ru, and can change or remove the moments, and with them the order and any gap."]}}